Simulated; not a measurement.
{"formula": "Tl2BaFe3F12", "space_group": "C2/m", "property": "electric field gradients and quadrupole couplings", "method": {"name": "r²SCAN+U (U = 2.5 eV on Fe)", "program": "dft", "known_error": "In our tests on 74 crystals, none a known magnet or with a U, 83 quadrupole couplings lay typically 10% from the measured ones, but small ones can be far off, and in four salts with nearly degenerate d orbitals Fe's Mössbauer splittings were mostly 1.6 to 3 times too large."}, "notes": ["The gradients are for atoms at rest. Vzz is the tensor's principal value of largest size. A coupling is the size of eQVzz/h, for the isotope's tabulated quadrupole moment Q (Stone, IAEA, INDC(NDS)-0833, 2021). A site's number counts its element's sites in the structure's order.", "Spin–orbit coupling is left out, which can move the gradients at and beside Tl. In our tests it moved some heavy elements' by next to nothing, and Bi's in Bi₂Se₃ by over half.", "We haven't compared a gradient at Tl with measurement, so the known error doesn't cover it.", "The remaining notes are on the crystal's structure and ground state.", "In our tests on five chlorides and bromides, the gap in r²SCAN with a U was up to 1.5 eV too narrow. We have tested no fluoride, whose gap may be several eV too narrow.", "r²SCAN+U can choose the wrong magnetic order, or give one to a crystal that really has none.", "With a U, an order of the d orbitals can distort a crystal far more than it really does."], "caution": "Some of these results are doubtful; see the notes after them.", "structure": {"cell": {"a": 12.295, "b": 7.59, "c": 7.238, "beta": 120.76}, "sites": [["Tl", "4i", 0.3712, 0, 0.6007], ["Ba", "2a", 0, 0, 0], ["Fe", "2c", 0, 0, 0.5], ["Fe", "4e", 0.25, 0.25, 0], ["F", "4i", 0.1343, 0, 0.4309], ["F", "4i", 0.2691, 0, 0.0907], ["F", "8j", 0.0881, 0.1895, 0.7523], ["F", "8j", 0.1609, 0.2822, 0.1501]], "relaxed_in": "r²SCAN+U (U = 2.5 eV on Fe)", "starting_structure": "a calculated one from the Alexandria database"}, "values": {"sites": {"Tl": {"Vzz_1e21_V_per_m2": -11.9, "asymmetry": 0.2}, "Ba": {"Vzz_1e21_V_per_m2": 8.29, "asymmetry": 0.8, "Vzz_axis": "at 83° to its shortest bond (to F)", "isotope": "137Ba", "quadrupole_coupling_size_MHz": 47.3, "highest_NQR_line_MHz": 26.1}, "Fe1": {"Vzz_1e21_V_per_m2": 13.1, "asymmetry": 0.1}, "Fe2": {"Vzz_1e21_V_per_m2": 4.89, "asymmetry": 0.66}, "F1": {"Vzz_1e21_V_per_m2": 5.69, "asymmetry": 0.39}, "F2": {"Vzz_1e21_V_per_m2": 9.47, "asymmetry": 0.08}, "F3": {"Vzz_1e21_V_per_m2": 7.79, "asymmetry": 0.06}, "F4": {"Vzz_1e21_V_per_m2": 6.81, "asymmetry": 0.31}}}, "ground_state": {"method": "r²SCAN+U", "program": "dft", "energy_above_hull_meV_per_atom": 8, "magnetic_order": "ferrimagnetic", "kind_of_order_is_decided_in_this_method": false}, "notes_on_the_results": {"notes": ["The gradients are those of the magnetic state, whose order, uneven filling of the orbitals or slight distortion can give a site a gradient or an asymmetry that the structure's symmetry forbids. Where it makes a site's atoms differ, the largest is given. Vzz runs from +7.17 to +7.79 at F3. An NQR line leaves out the hyperfine field of that order, which would split it.", "Where the asymmetry is near 1, Vzz's sign and axis say little.", "The remaining notes are on the crystal's structure and ground state.", "The crystal's relaxation began in space group R-3m with 18 atoms in the primitive cell, and didn't keep that symmetry.", "The magnetic order is undecided, since the lowest states are too close to rank with confidence.", "The electrons with a U may settle in several states, and this is the lowest that a search found in this cell."]}, "run_times": {"this_property": ["r²SCAN+U single point with electric field gradients (18 atoms, 144 k-points, spin-polarised): 2.4 min on 16 vCPUs (Intel Xeon)."]}}